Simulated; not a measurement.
{"formula": "BaLa2O4", "space_group": "Fd-3m", "property": "point defect", "of": {"defect": "V on La's site"}, "method": {"name": "r²SCAN supercell at one k-point, searched from several starting structures in PBEsol, relaxed in VASP, given its energies by single points in our DFT code, corrected for its size, and set against HSE06's band edges", "program": "VASP 6.6.1 for the supercells' structures, with our DFT code for their energies, our DFT code for the band edges and the permittivity, our DFT code for the search for higher spins, and pydefect 0.10.1 for the correction", "known_error": "Twenty-nine levels of Ti to Cu, nearly all in tetrahedral semiconductors, were 0.2 eV from measured ones on average, but both in gaps of over 3.5 eV were 0.8 too high; formation energies were 0.5 eV off for Schottky and Frenkel pairs, nearly all in halides, and a like calculation of neutral oxygen vacancies was 0.8 eV off. All those tests but the oxygen vacancies' had VASP's energies for the supercells, and not our DFT code's. For those energies the cells weren't relaxed again in our DFT code, which would usually change the energies only slightly. A capture's relaxation and emission peak are more sensitive to that."}, "notes": ["The remaining notes are on the crystal's structure and ground state.", "The gap in r²SCAN is typically 20 to 30% too narrow, by our tests."], "caution": "Some of these results are doubtful; see the notes after them.", "structure": {"origin_choice": 2, "cell": {"a": 10.492}, "sites": [["Ba", "8a", 0.125, 0.125, 0.125], ["La", "16d", 0.5, 0.5, 0.5], ["O", "32e", 0.2679, 0.2679, 0.2679]], "relaxed_in": "r²SCAN", "starting_structure": "a calculated one from the Materials Project"}, "values": {"host_band_gap_eV": 4.84, "stable_charges": [2, 1, 0, -1, -2, -3], "further_charges_may_be_stable": true, "transition_levels": [{"charges": "+2/+1", "above_valence_band_eV": 2.8, "below_conduction_band_eV": 2.04}, {"charges": "+1/0", "above_valence_band_eV": 3.56, "below_conduction_band_eV": 1.28}, {"charges": "0/-1", "above_valence_band_eV": 4.11, "below_conduction_band_eV": 0.72}, {"charges": "-1/-2", "above_valence_band_eV": 4.46, "below_conduction_band_eV": 0.38}, {"charges": "-2/-3", "above_valence_band_eV": 4.76, "below_conduction_band_eV": 0.07}], "formation_energy_with_fermi_level_at_valence_band_top_eV": {"+2": -4.03, "+1": -1.23, "0": 2.33, "-1": 6.44, "-2": 10.9, "-3": 15.66, "-4": 20.82}, "formation_energy_with_fermi_level_in_mid_gap_eV": 0.8, "growth_for_these_energies": {"favours_the_defect": "most", "chemical_potentials_from_elements_at_0_K_eV": {"V": 0.0, "La": -1.72}, "in_equilibrium_with": ["the phases into which the crystal would decompose, in its place", "elemental V", "solid BaO from the Materials Project", "solid La₂O₃ from the Materials Project", "solid Ba₃VO₅ (structure by analogy)"]}, "unpaired_electrons": {"+2": 0, "+1": 1, "0": 2, "-1": 3, "-2": 2, "-3": 3}, "capture_of_a_carrier": {"charge_before": 1, "captures": "hole", "zero_phonon_line_eV": 2.8, "relaxation_energy_eV": 1.36, "mean_phonon_energy_meV": null, "huang_rhys_factor": null, "classical_barrier_to_nonradiative_capture_eV": null, "emission_peak_if_radiative_eV": 1.44, "emission_width_at_300_K_eV": 0.76}}, "ground_state": {"method": "r²SCAN", "program": "our DFT code", "energy_above_hull_meV_per_atom": 22, "magnetic_order": "none"}, "notes_on_the_results": {"notes": ["Charges from +3 to −4 were calculated, in a supercell of 56 atoms whose images lie 10.5 Å apart. There, at one mean-value k-point, away from Γ, VASP relaxed 42 defect structures with PBEsol, and then, with r²SCAN, the best at each charge that the defect held. A relaxation stops, often at its first step in the second functional, once it is predicted to gain under 4 meV more in the first or 8 meV in the second, and that gain is counted. One that runs out of steps may have up to 50 meV left. The size correction (after Kumagai and Oba) uses a static permittivity of 18.3.", "Aligned by the mean electrostatic potential, HSE06's valence-band top lies 0.66 eV below r²SCAN's, and its conduction-band bottom 0.15 eV above r²SCAN's, whose gap is 4.02 eV with the supercell's settings. Unless it is said below, a deep level stays put while those edges move, so its depth changes by that edge's shift.", "The formation energies and levels are from single points in our DFT code with r²SCAN, at the same k-point, on the structures that VASP relaxed: the perfect cell's and the defect's at charges of +3, +2, +1, 0, −1, −2, −3 and −4. The elements' energies are our DFT code's too, as the chemical potentials are. The structures, the spins, the orbitals that decide which states count and the relaxation that follows a capture are VASP's. So are r²SCAN's own gap and band edges above, and the energy by which the perfect crystal traps a carrier, which therefore compares only roughly with the energies here.", "At a charge of +2, it has 4 O at 1.73 Å, where La had 6 O at 2.45 Å (of which 2 O are now 3.76 to 3.80 Å away), and lies 0.6 Å off the site, and 4 O atoms have moved 0.9 to 1.0 Å off their sites. At a charge of +1, with one unpaired electron and 92% of the atoms' spin on one V, it has 4 O at 1.83 Å, where La had 6 O at 2.45 Å (of which 2 O are now 3.68 to 3.71 Å away), and lies 0.6 Å off the site, and 4 O atoms have moved 0.7 to 0.9 Å off their sites. At a charge of +3, with one unpaired electron and 87% of the atoms' spin on two O, it has 5 O at 1.72 to 1.92 Å, where La had 6 O at 2.45 Å (of which 1 O is now 3.91 Å away), and lies 0.4 Å off the site, and one O atom has moved 1.0 Å away from the defect's site. At a charge of 0, with two unpaired electrons and 98% of the atoms' spin on one V, it has 6 O at 2.12 to 2.23 Å, where La had 6 O at 2.45 Å. At a charge of −1, with three unpaired electrons and 94% of the atoms' spin on one V, it has 3 O at 1.93 Å, where La had 6 O at 2.45 Å (of which 3 O are now 3.60 to 3.67 Å away), and lies 0.8 Å off the site, and 3 O atoms have moved 0.6 to 0.7 Å away from the defect's site.", "These energies put the crystal 9 meV per atom above its competing phases of other formulas, which is within the functional's error, so it is taken as level with them, which narrows the chemical potentials' range or fixes them.", "Where a closed shell's last filled and first empty orbitals lay close in energy and were at least partly localised, our DFT code relaxed it in r²SCAN both without spin and as a triplet. For the charge of −2, where they lay 0.40 eV apart, the triplet was then relaxed in VASP too, and there it lies 0.93 eV lower than the closed shell, and so takes its place. No state with opposed spins and no net moment was sought.", "At a charge of +1 the defect can capture a hole from the valence-band top, which frees 2.80 eV. The atoms then move, and give 1.36 eV to phonons, so the emission peaks at 1.44 eV. Of that relaxation, 0.41 eV is the correction for the cell's size, mostly for the ions' polarisation beyond it. The motion and its forces are only those within the cell. By the forces that set off that motion, the phonons' mean energy is 65 meV, and so the Huang–Rhys factor is 21. That makes the band 0.70 eV wide at half its height in the cold, and 0.76 eV at 300 K. The two states' parabolas cross 0.38 eV up, which is the classical barrier to capture without light. Any error in HSE06's gap passes into these energies. The atoms' path between the two charges isn't known, so the phonons' energy, the Huang–Rhys factor and the barrier can't be trusted. This isn't the light of a transition within V's own d or f shells, which wasn't calculated. The hole is taken from its band's edge, though by this method it first traps itself in this crystal, by 0.47 eV, which would lower the zero-phonon line by as much. In our tests in GaN, this method's emission peaks were 0.15 to 0.9 eV too low.", "At a charge of 0 and −3 at least one starting structure didn't settle, or rearranged the whole cell, and is left out. Where V has a partly filled d or f shell, its levels are less sure, since r²SCAN misplaces such a shell. Much of the conduction-band bottom lies on La, whose 4f levels r²SCAN misplaces, so the defect's levels are less sure than usual. That near the conduction-band bottom, and at so high a charge, (−2/−3) may not lie in the gap at all, given the error of the correction for the cell's size.", "At a charge of +3 the last hole lies on the host, is repelled by the defect, and is bound by less than the valence-band top moves from r²SCAN to HSE06, so that charge isn't counted. Whether a charge more positive than +2 is stable isn't known, since that turns on an energy that this method can't give.", "These numbers aren't settled, and are only for information. With the Fermi level at the valence-band top, the formation energy came out at −4.25 eV at a charge of +3. Counted from the valence-band top, the runs put the level (+3/+2) at 0.22 eV.", "O₂ is taken as no richer than at 1000 K and 1 bar, and all else is at 0 K. With the Fermi level less than 2.02 eV above the valence-band top its energy is below zero, so it would form until it had pushed the Fermi level back.", "At a charge of −4, where it isn't stable, the last carriers may be the band's own, which only so small a cell holds near the defect. The size correction reaches 2.2 eV, so the energy at a charge of −4 is less sure. The level (−2/−3) lies inside r²SCAN's own conduction band, and would leave the gap if it moved with that edge to HSE06's. Its structure at a charge of −2 and −3 isn't described here, and may differ by bonds that are broken or made. Only the nearest neighbours are listed, so longer bonds may be left out. HSE06 often makes so wide a gap too narrow, by a few tenths of an eV or, in the widest, by over 2 eV, so levels may lie further from one edge or both than is given, and one just inside the true gap may be missed. The edges' error also passes into the formation energies of charged states, and of those with a shallow or localised carrier.", "The remaining notes are on the crystal's structure and ground state.", "The crystal lies 22 meV per atom above another structure of this formula, one from the Materials Project in space group Pnma."]}, "run_times": {"this_property": ["Our DFT code, r²SCAN single point, 10 runs: from 4 s (14 atoms, 3×3×3 k-mesh) to 3.0 min (56 atoms, 1 k-point, spin-polarised) on 4 vCPUs (Intel Xeon), summing to 17 min.", "Our DFT code, HSE06 single point with band energies (14 atoms, 16 k-points, bands at 1 k-point): 26 s on 16 vCPUs (AMD EPYC).", "Our DFT code, r²SCAN single point with band energies (14 atoms, 4×4×4 k-mesh, bands at 4 k-points): 9 s on 4 vCPUs (AMD EPYC).", "Our DFT code, r²SCAN DFPT Γ-point phonons, permittivity and Born charges with their ground state (14 atoms, 3×3×3 k-mesh, further k-points of its own for the field's response): 16 s on 16 vCPUs (AMD EPYC).", "pydefect, finite-size charge corrections, 48 runs: 2 to 10 s each on 4 vCPUs, summing to 2.6 min.", "Our DFT code, r²SCAN relaxation of a supercell's atoms, to compare its spins, 2 runs (56 atoms, 1 k-point): 2.1 min (4 steps) and 19 min (spin-polarised, 9 steps) on 4 vCPUs (Intel Xeon).", "Its runs, timed or not, include those on the perfect crystal, and any on an element, but not those behind its hull of competing phases."]}}